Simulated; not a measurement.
{"film": "amorphous In–Ga–Zn oxide (In:Ga:Zn = 4:1:1)", "defect": "one H in an oxygen vacancy", "method": "Plane-wave PAW DFT in our DFT code, at the one k-point (¼, ¼, ¼) and at the film's own fixed lattice. r²SCAN found the structures, with the middle of a smooth cutoff at 330 eV in the searches and then at 540 eV. HSE06, DD-PBE0 and HISS are single points at those structures, at 510 eV. DD-PBE0 has 1/ε∞ = 0.257 of exact exchange, by the film's calculated ε∞, and HISS is a double range-separated hybrid. An even number of electrons was relaxed without spin, and then tested for a lower magnetic state in r²SCAN, but in the hybrids only at saddles with a narrow gap. \"HSE06, relaxed\" is no single point, but has each structure converged again in HSE06. At each charge DFT relaxed starting structures about the site, and for a full shell that stayed there a learned potential proposed more. The lowest form at the site was taken, which needn't be the lowest in the cell. Where hops were searched, it then settled, step by step, into any lower minimum that it reaches with its electrons kept, either over less than 0.2 eV or, if that minimum is no hop away, by a way no higher than its lowest hop. Values are for the settled form unless they say otherwise. Only forms with the H on metal were searched, and a hydroxyl beside trapped electrons may lie lower. Further electrons count as the defect's if a metal within 4.2 Å of the H has a good share of them, so their trap may be a new bond beside it. Some starts at −1 moved metals or an O by 1 to 3 Å to make room for one, and how fast such a form arises is unknown. The learned potential followed up only the first round of those starts, and only where that gave a new or lower form. A formation energy has the Fermi level at the conduction edge, counts O from ½O₂ and H from ½H₂ at rest, and has Kumagai and Oba's correction for a charge's images. A level (q/q′) is the Fermi level at which those charges tie. Levels are counted from the same method's conduction edge in the perfect cell, with its atoms at rest, so a negative one is in the gap and a positive one in the band. A hop moves an O or H by over 1.5 Å to another site, or changes what an H is bonded to. It keeps any trapped electrons at every minimum and saddle on its way, and in r²SCAN has a barrier back of at least 0.15 eV. Its barrier is r²SCAN's highest saddle over the start, with no zero-point energy or correction for images. Where it has several, those within 0.1 eV of that one were tested too, and some lower ones, as where its prefactor is large. Its rate adds the waiting time over any of them that lengthens the wait by a quarter or more in some method. An untested one may still be the slowest. A rate is along that one way, and counts no time in any minimum but the start. A hop's end may fall further. A single hop may be undone, so these aren't the activation energies of diffusion. Rates are from harmonic transition-state theory with quantum modes and no thermal expansion, times Skodje and Truhlar's tunnelling factor for a parabolic barrier. A prefactor is one saddle's rate divided by exp(−barrier/kT), so it includes the zero-point energy, which the barrier leaves out. Every method's rate has r²SCAN's prefactor, in which any other mode within 15 cm⁻¹ of zero counts as 15. A site that has no such form, as one that traps nothing, has no value. A hop is a site's lowest of its sort in r²SCAN, even where the defect would sooner ionise. A site has no value where none of that sort was converged, and may have none where its search suggests a lower one, so those that have one needn't be typical. Nor has it one in a method in which the hop is shallow, with a filled level at its start or a counted saddle over the conduction edge or within 0.3 eV of it. Two sites of a cell that give the same values, as where they lead to one form, count once. Each quantity is over the sites that have it in all the methods shown, and a method that lacks over a fifth of its sites isn't shown. Sites are grouped by the metals about the vacant site, the hydroxyl's O or the hydride, and for a level about the O that was taken out.", "film's_making": "The film is modelled by 7 cubic, periodic and stoichiometric cells of 174 atoms, with no surface and no hydrogen of their own. A learned potential cooled each from a melt, at 10 K/ps from 1,900 to 700 K, at no pressure. 1 more of this film's cells was dropped for beginning to crystallise. r²SCAN relaxed the cells to zero pressure, though a cube keeps a shear stress of about 1 GPa, and aged them: it put a vacancy (neutral, and +2) or a proton at each O, or a hydride beside each metal atom, relaxed, undid that and relaxed again, and kept any form that was over 0.04 eV lower with no O–O or metal–metal bond. A wider search can still find lower ones. A sputtered or ALD film isn't made so, and its structure may differ.", "known_errors": {"levels": "At 34 sites r²SCAN's search was repeated with twice the effort and another seed. Of their 60 forms, 49 kept their energy within 0.05 eV. Seven came out lower, by up to 0.4 eV (about 30% of r²SCAN's gap), and four higher, by up to 0.75. Forms in five compositions were relaxed again in cells eight times as large, in r²SCAN at the lower cutoff and with no new search. Some bare vacancies then gave their electrons to the band, and fell by 0.4 to 1.5 eV (30% of r²SCAN's gap or more), so the small cell can hold forms that a film wouldn't. They were all three neutral ones whose filled level lay within 0.3 eV of the conduction edge, three of 13 from there to 0.7, and seven of nine at +1 within 0.6, but none of 13 deeper forms. With electrons kept at the defect, 39 levels moved by 0.05 eV (root mean square; 4% of that gap), and 81 formation energies by 0.06, but 20 others, in which more than five atoms move over 0.5 Å, by 0.18 (15%). At the same structures, 16 r²SCAN levels differed in VASP by 0.04 eV, and 40 formation energies by 0.07 (root mean squares; 3 and 5% of the gap). From each method's conduction edge, 29 levels lay on average 0.57 eV higher in r²SCAN than in the RPA with G₀W₀'s edge, and 0.40 higher in HSE06 (19 and 14% of G₀W₀'s gap). DD-PBE0's and HISS's differed from the RPA's by 2 and 5% of it (root mean squares), though their gaps are 17% wider. Those tests were made before starts that rearrange the film were added at −1. With about twice the starts, that form's energy then stayed within 0.05 eV at 11 of 16 sites, fell at two, by up to 0.7 eV (about half of r²SCAN's gap), and rose at three, by up to 0.5. In cells eight times as large, 20 forms with two electrons trapped beside one H were relaxed again too. Five of the nine whose filled level lay over r²SCAN's conduction edge or within 0.3 eV of it gave them to the band, but none of 11 deeper ones. With their electrons kept, their levels moved by 0.05 eV (root mean square; 3% of r²SCAN's gap). ", "hops": "At 34 sites r²SCAN's search was repeated with twice the effort and another seed. Of their 50 lowest barriers, 37 stayed within 0.05 eV. The rest moved by a median of 24%, and three several-fold, mostly as the defect began in another form. At the full cutoff and with opposite finite differences, 12 hops' r²SCAN prefactors moved by 0.08 of a decade (root mean square; 20%), but the harmonic approximation itself wasn't tested. Converged again in cells eight times as large, in r²SCAN at the lower cutoff, 61 barriers moved by 0.10 eV (root mean square; 12% of their mean), and most where the defect rearranges the film widely. Nine more had saddles whose filled level lay over r²SCAN's conduction edge or within 0.3 eV of it, and at least four of those ionised. Even with their electrons kept at the defect, the nine fell by 25% on average (17% in HSE06 at those structures), and two by over 75%. At the same structures, 31 r²SCAN barriers differed in VASP by 0.05 eV (root mean square; 6%). Against the RPA at the same structures, 36 barriers of defects with H were on average 12% lower in r²SCAN, and 7 to 8% in HSE06 and DD-PBE0, while HISS's scattered by 12%. For 24 of bare vacancies, the root mean square difference was 5% in HSE06 and DD-PBE0, 10% in r²SCAN and 14% in HISS."}, "lab_check": {"levels": "We found no measured thermodynamic level or formation energy of this defect in an amorphous film, so those and their trends with composition are unchecked. In crystalline ZnO, r²SCAN makes H on an O site a shallow donor, as is observed. Five of hydrogen's harmonic wavenumbers in crystalline ZnO and In₂O₃ were 5.3% from measured ones in r²SCAN (root mean square, with the stretches' anharmonicity taken out), which just misses our bar of 5%. This defect's two were 8% low and 5% high. HSE06's gap of amorphous InGaZnO₄ is 21% under measured ones, and DD-PBE0's and HISS's are 8 to 9% over.", "hops": "We found no measured barrier or rate that is known to be this defect's, so these values are unchecked. Models of films' anneals and transistors' drift that were built on like calculations have missed their tests against measurements."}, "density_g/cm³": 6.37, "sites": "21 in 7 cells, each chosen at random, apart from its cell's others", "of_which_are_in_a_lower_form_of_their_cell,_to_which_the_defect_led,_and_needn't_be_typical": 1, "the level (+1/−1) from the conduction edge, in eV": {"sites": 18, "note": "At 2 of the film's sites the form at charge −1 lies over 1 eV above another trap that its search found, and such sites raise the mean. At 13 of those 18 sites it rests on a form that is shallow in r²SCAN, with a filled level over the conduction edge or within 0.3 eV of it, and half or more of such forms ionised in a larger cell."}, "the level (+1/−1) from the conduction edge once each charge has made the most downhill of its lowest few hops, if any, in eV": {"sites": 18, "note": "At 2 of the film's sites the form at charge −1 lies over 1 eV above another trap that its search found, and such sites raise the mean. At 13 of those 18 sites it rests on a form that is shallow in r²SCAN, with a filled level over the conduction edge or within 0.3 eV of it, and half or more of such forms ionised in a larger cell."}, "the trapped electrons' Kohn–Sham level, where it's the highest filled one, at charge −1, from the conduction edge, in eV": {"sites": 18, "note": "It leaves out any site whose level is buried in the valence band in one of these methods, and so may be too shallow. At 13 of those 18 sites it rests on a form that is shallow in r²SCAN, with a filled level over the conduction edge or within 0.3 eV of it, and half or more of such forms ionised in a larger cell."}, "the energy of filling the same site's vacancy from H₂, from charge 0 to +1, for each H and with electrons at the conduction edge, in eV": {"sites": 12}, "the energy of filling the same site's vacancy from H₂, from charge +2 to +1, for each H and with electrons at the conduction edge, in eV": {"sites": 17}, "log10 of the rate per second of the lowest hop found at charge +1 (from H on metal to a hydroxyl), at 100 °C": {"sites": 17}, "log10 of the rate per second of the lowest hop found at charge +1 (from H on metal to a hydroxyl), at 250 °C": {"sites": 17}, "log10 of the rate per second of the lowest hop found at charge +1 (from H on metal to a hydroxyl), at 400 °C": {"sites": 17}, "log10 of the rate per second of the lowest hop found at charge +1 (H moves among the metals), at 100 °C": {"sites": 19}, "log10 of the rate per second of the lowest hop found at charge +1 (H moves among the metals), at 250 °C": {"sites": 19}, "log10 of the rate per second of the lowest hop found at charge +1 (H moves among the metals), at 400 °C": {"sites": 19}}